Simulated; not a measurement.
{"formula": "Bi12TiO20", "space_group": "I23", "property": "relaxed structure and ground state", "method": {"name": "optB88-vdW", "program": "VASP 6.6.1", "in_general": "The crystal is relaxed with density functional theory in VASP, a plane-wave PAW code, using optB88-vdW, a nonlocal van der Waals functional, with spin. DFT starts from a learned potential's guess (PET-MAD or PET-OMat) where that lies near the starting structure, and from the starting structure too where the guess goes far. A few collinear magnetic orders are tried wherever a moment survives, and the relaxation keeps the starting symmetry unless such an order lowers it. All this is at 0 K, for perfectly ordered crystals, without zero-point energy, spin–orbit coupling or a Hubbard U. VASP gives the energies, forces and stresses, and our own optimiser moves the atoms and the cell, with the stress corrected for the finite cutoff.", "caveats": ["Spin–orbit coupling, which is left out, may narrow this gap. In our tests on 266 insulators with bismuth, pooled over methods from PBE and r²SCAN to hybrids and G₀W₀, it took 0.45 eV off the gap in the median, and up to 1.7."]}, "values": {"volume_Å3_per_atom": 16.3, "density_g_per_cm3": 8.88, "formation_energy_eV_per_atom": -1.564, "band_gap_eV": 2.33, "least_direct_gap_eV": 2.73, "magnetic_order": "none"}, "structure": {"cell": {"a": 10.247}, "sites": [["Bi", "24f", 0.0138, 0.1768, 0.3189], ["Ti", "2a", 0, 0, 0], ["O", "8c", 0.1931, 0.1931, 0.1931], ["O", "8c", 0.3965, 0.3965, 0.3965], ["O", "24f", 0.0124, 0.3677, 0.7532]], "relaxed_in": "optB88-vdW", "starting_structure": "a calculated one from the Materials Project", "before_relaxation": {"space_group": "I23", "cell": {"a": 10.18}, "sites": [["Bi", "24f", 0.0148, 0.1766, 0.3195], ["Ti", "2a", 0, 0, 0], ["O", "8c", 0.1941, 0.1941, 0.1941], ["O", "8c", 0.3961, 0.3961, 0.3961], ["O", "24f", 0.0114, 0.3679, 0.7515]]}}, "notes_on_the_results": {"notes": ["Relaxed Bi₁₂TiO₂₀: space group I23, 33 atoms in the primitive cell, 16.30 Å³ per atom, 8.88 g/cm³", "Neighbours: Bi has 5 O (3 at 2.11 to 2.25 and 2 at 2.61 to 2.62 Å) [2 more O at 3.12 to 3.20 Å]. Ti has 4 O at 1.84 Å [TiO₄ tetrahedron]. O1 has 3 Bi at 2.25 Å. O2 has 1 Ti at 1.84 Å and 3 Bi at 2.62 Å. O3 has 3 Bi (1 at 2.11, 1 at 2.25 and 1 at 2.61 Å, the nearest two 118° apart). The shortest Bi–Bi distance is 3.63 Å and Bi–Ti 3.74 Å.", "Formation energy: −1.564 eV per atom, from rhombohedral Bi (space group R-3m), hcp Ti (space group P6_3/mmc) and O₂ molecules.", "Magnetism: no moments survive from a start with parallel spins.", "Band gap (optB88-vdW): 2.33 eV, indirect, from Γ to H. The least direct gap is 2.73 eV, at a point near k = (0.67, 0.07, 0). Spin–orbit coupling, which is left out, may narrow this gap. In our tests on 266 insulators with bismuth, pooled over methods from PBE and r²SCAN to hybrids and G₀W₀, it took 0.45 eV off the gap in the median, and up to 1.7. Here k is in the reciprocal axes of the conventional cell."]}, "run_times": {"this_calculation": ["The learned potential PET-MAD, first guess at the structure, which DFT may not use (33 atoms): 13 s on 4 vCPUs (AMD EPYC).", "VASP, optB88-vdW single point (33 atoms, 2×2×2 k-mesh, spin-polarised, light settings): 68 s on 32 vCPUs (AMD EPYC).", "The learned potential PET-OMat, finite-difference Hessian to precondition DFT's relaxation, 2 runs (33 atoms): 5 to 6 s each on 4 vCPUs (AMD EPYC).", "VASP, optB88-vdW relaxation, 2 runs (33 atoms): 5.0 min (2×2×2 k-mesh, 4 steps) and 8.7 min (32 k-points, 3 steps) on 32 vCPUs (AMD EPYC).", "VASP, optB88-vdW single point with band energies (33 atoms, 3×3×3 k-mesh, bands at 49 k-points): 14 min on 32 vCPUs (AMD EPYC).", "Together these used 15 vCPU-hours."]}}